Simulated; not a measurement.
{"formula": "FrTlF3", "space_group": "Fm-3m", "property": "spin–orbit splittings at the band edges", "method": {"name": "r²SCAN with spin–orbit coupling", "program": "dft", "known_error": "In our tests on 11 semiconductors with no atom heavier than tellurium, r²SCAN's split-off energies were typically 5% under the measured ones (in Carrier and Wei, arXiv:cond-mat/0403409), while its gaps are usually too narrow, and its spin splittings have had only one test against measurement (Sakano et al., arXiv:1205.3005)."}, "notes": ["The bands, and so the gap, were made self-consistent with spin–orbit coupling, with no atom moved.", "The crystal has an inversion, which with time reversal keeps every level twofold, so no band's spins are split.", "The remaining notes are on the crystal's structure and ground state.", "Nearly all the compounds of Fr from which the hull is built are copies of like elements' compounds, so a missing competing phase is likelier than usual.", "The gap of a halide in r²SCAN is typically 25 to 35% too narrow, by our tests."], "values": {"r²SCAN_gap_without_the_coupling_eV": 2.7, "r²SCAN_gap_with_the_coupling_eV": 2.67, "valence_top_at": "X", "conduction_bottom_at": "L", "valence_spin_splitting_meV": 0, "valence_spin_splitting_coefficient_α_eV_Å": 0, "conduction_spin_splitting_meV": 0, "conduction_spin_splitting_coefficient_α_eV_Å": 0}, "structure": {"cell": {"a": 9.632}, "sites": [["Fr", "8c", 0.25, 0.25, 0.25], ["Tl", "4a", 0, 0, 0], ["Tl", "4b", 0.5, 0.5, 0.5], ["F", "24e", 0.2259, 0, 0]], "relaxed_in": "r²SCAN", "starting_structure": "a guess, made by putting other elements into another crystal's structure, with its cell estimated from like compounds, by learned potentials and a fit to DFT's volumes"}, "ground_state": {"method": "r²SCAN", "program": "dft", "energy_above_hull_meV_per_atom": 0, "magnetic_order": "none"}, "notes_on_the_results": {"notes": ["Without the coupling, neither edge is a threefold level that lies clear of the other bands, so no split-off energy is given."]}, "run_times": {"this_property": ["r²SCAN+SOC single point with band energies (10 atoms, 4×4×4 k-mesh, with a search for the band edges over many further k-points): 57 s on 16 vCPUs (Intel Xeon)."]}}